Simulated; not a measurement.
{"formula": "K2InSb", "space_group": "Pbcm", "property": "electric field gradients and quadrupole couplings", "method": {"name": "r²SCAN+rVV10", "program": "dft", "known_error": "In our tests on 74 crystals, 83 quadrupole couplings of various elements lay typically 10% from the measured ones, and within 25% four times in five, though small ones can be far off."}, "notes": ["The gradients are for atoms at rest. Vzz is the tensor's principal value of largest size. A coupling is the size of eQVzz/h, for the isotope's tabulated quadrupole moment Q (Stone, IAEA, INDC(NDS)-0833, 2021). A site's number counts its element's sites in the structure's order.", "Spin–orbit coupling is left out, which can move the gradients at and beside In and Sb. In our tests it moved some heavy elements' by next to nothing, and Bi's in Bi₂Se₃ by over half."], "caution": "Some of these results are doubtful; see the notes after them.", "values": {"sites": {"K1": {"Vzz_1e21_V_per_m2": -0.78, "asymmetry": 0.24, "isotope": "39K", "quadrupole_coupling_size_MHz": 1.13, "highest_NQR_line_MHz": 0.572}, "K2": {"Vzz_1e21_V_per_m2": -1.03, "asymmetry": 0.49, "isotope": "39K", "quadrupole_coupling_size_MHz": 1.51, "highest_NQR_line_MHz": 0.783}, "In": {"Vzz_1e21_V_per_m2": 2.39, "asymmetry": 0.17, "isotope": "115In", "quadrupole_coupling_size_MHz": 44.7, "highest_NQR_line_MHz": 7.43}, "Sb": {"Vzz_1e21_V_per_m2": -19.5, "asymmetry": 0.34, "Vzz_axis": "at 90° to its shortest bond (to In)", "isotope": "121Sb", "quadrupole_coupling_size_MHz": 256, "highest_NQR_line_MHz": 75.1}}}, "structure": {"cell": {"a": 6.93, "b": 13.585, "c": 5.913}, "sites": [["K", "4d", 0.081, 0.1613, 0.25], ["K", "4d", 0.3271, 0.477, 0.25], ["In", "4c", 0.5794, 0.25, 0], ["Sb", "4d", 0.1799, 0.8946, 0.25]], "relaxed_in": "r²SCAN+rVV10", "starting_structure": "a calculated one, made by putting other elements into a structure from the Materials Project or the Crystallography Open Database and relaxing it with the learned potential PET-OMat"}, "ground_state": {"method": "r²SCAN+rVV10", "program": "dft", "energy_above_hull_meV_per_atom": 6, "magnetic_order": "none"}, "notes_on_the_results": {"notes": ["By Löwdin's projections, Sb's p orbital along the axis of Vzz holds 1.63 electrons, and the two across it 1.29 each on average. These counts move charge from anions to cations, so they compare only between sites with like neighbours, and to about 0.03 electron. In our tests such counts followed large changes of a gradient, but not always those of about 10%.", "At K1, K2 and In, a coarser mesh of k-points may change the gradient by up to a quarter, or by 0.04 × 10²¹ V/m² where it is small.", "The remaining notes are on the crystal's structure and ground state.", "The ground state's bands, in r²SCAN+rVV10, touch or overlap only slightly, and that functional can close a real gap.", "Spin–orbit coupling takes the ground state's density of states at the Fermi level from 0.06 to 0.08 per eV per atom."]}, "run_times": {"this_property": ["r²SCAN+rVV10 single point with electric field gradients, 2 runs (16 atoms): 21 s (336 k-points) and 22 s (168 k-points) on 16 vCPUs.", "r²SCAN+rVV10 single point (16 atoms, 168 k-points): 21 s on 16 vCPUs (AMD EPYC).", "Together these used 17 vCPU-minutes."]}}